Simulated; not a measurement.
{"film": "amorphous In–Ga oxide (In:Ga = 3:1)", "defect": "an oxygen vacancy", "method": "Plane-wave PAW DFT in VASP 6.6.1, with the potentials In_d, Ga_d_GW, Zn, O and H, at 450 eV, in a periodic amorphous cell of about 72 metal atoms, made self-consistent at the one k-point (¼, ¼, ¼). Each run begins with a rough one in PBEsol, which in a charged cell gives a BRMIX warning, as it starts from neutral atoms. Every run is a single point at a structure that r²SCAN relaxed in our DFT code, in a cell that a learned potential had quenched. A defect's structure is a minimum from a search about one site. It needn't be the lowest there, nor its charge the stable one. The cell has one defect for about 100 O, and a uniform background cancels any charge. Its O are matched to the perfect film's by the least movement, which also names any vacant site, and a distance from the defect is from the nearest of that site and its H. r²SCAN and LAK are meta-GGAs, and HSE06 is a screened hybrid. A hyperfine coupling, as ESR or ENDOR sees it, is between the cell's one unpaired electron and a nucleus, with the atoms at rest, scalar relativity and no spin–orbit coupling. It has an isotropic (Fermi contact) part and a dipolar one, and its principal values include both. The core's polarisation is included for O, and left out for the metals. The nuclear g-factors are 5.586 for ¹H, −0.758 for ¹⁷O, 1.231 for ¹¹⁵In, 1.344 for ⁶⁹Ga and 0.350 for ⁶⁷Zn, from PySCF's table. An atom's spin is that within its own sphere, so the atoms' spins add up to less than one, and H's small sphere holds only about 37% of a neutral H atom's. The spread is the share of the atoms over which the spin lies, by the participation ratio of their spins' sizes. The pattern's standard deviation is that in field of all the ESR lines together, resolved splittings included, from the couplings of all the cell's In, Ga and H, taken as those isotopes, over all directions, at a g of 2 and in a much greater field. It isn't one line's width, and where one nucleus gives most of it, ESR may see separate lines. In, Ga and Zn count as bonded to O within 2.65, 2.35 and 2.5 Å, and to H within 2.45, 2.2 and 2.25, and H to O within 1.3.", "film's_making": "The film is modelled by 8 cubic, periodic and stoichiometric cells of 180 atoms, with no surface and no hydrogen of their own. A learned potential cooled each from a melt, at 10 K/ps from 1,900 to 700 K, at no pressure. r²SCAN relaxed the cells to zero pressure, though a cube keeps a shear stress of about 1 GPa, and aged them: it put a vacancy (neutral, and +2) or a proton at each O, or a hydride beside each metal atom, relaxed, undid that and relaxed again, and kept any form that was over 0.04 eV lower with no O–O or metal–metal bond. A wider search can still find lower ones. A sputtered or ALD film isn't made so, and its structure may differ.", "known_errors": "Such a form is almost never the stable one, and many sites have none. Of about 2,100, 99% lay over the mean of the two neighbouring charges in HSE06, and a neutral H atom by 1.7 to 3.2 eV. In eight small radicals in r²SCAN, each element's largest principal values were on average within 3% of those of PySCF with all electrons. In another, whose spin lies in a p orbital of O, r²SCAN's isotropic part there was 50% too large, and HSE06's 4%. At a Zn with spin in its d shell, the core's term that is left out can exceed the isotropic coupling. In six defects' cells in r²SCAN, four k-points moved the largest isotropic coupling by at most 3%, though in three the gap closed, so a larger cell, which wasn't tried, might not hold the electron so. LAK's and HSE06's values are at r²SCAN's structure, and would differ at their own. No second code has repeated a film.", "lab_check": "Against the largest principal values at ten nuclei, of interstitial Zn in ZnSe, H in CaF₂, muonium in MgO and the radicals ZnH, GaO and InO, HSE06's median miss was 5%, with eight within 30%, which passes our bars of 15% and three quarters. r²SCAN's was 5%, and LAK's 6%. But the only Ga and In among them, in GaO and InO, were 46 and 68% too small in HSE06, 30 and 44% in r²SCAN, and 10 and 12% in LAK. We found no measured coupling of a vacancy, or in a film.", "series": "Hyperfine couplings: oxygen vacancies in amorphous In–Ga oxide (In:Ga = 3:1)", "cell": {"name": "cell 8, site 112", "atoms_with_no_defect": "In54 Ga18 O108", "side_Å": 13.25, "film's_density_g/cm³": 6.51}, "charge": "+1", "metals_about_the_vacant_site_in_the_perfect_film": "In3Ga", "atoms_within_4_Å_of_the_defect_or_described_below,_by_their_numbers_in_this_cell,_xyz_in_Å": "the vacant site: 0.00 0.00 0.00; In 4: 0.80 1.22 -1.51; In 48: 0.30 -2.09 -0.19; Ga 65: -2.35 -0.15 0.66; O 136: -1.43 -1.84 1.12; O 86: -0.22 2.62 -0.15; In 30: -0.02 1.88 1.86; O 84: -1.54 0.50 2.28; O 154: -0.92 0.95 -2.69; O 129: -2.67 1.56 -0.06; O 168: -0.39 -2.28 -2.08; O 96: 2.18 -2.29 0.61; O 110: 2.05 1.75 1.81; O 104: -3.05 -1.12 -0.83; O 116: 2.32 0.20 -2.71; In 39: -0.81 -1.34 3.24; O 157: 2.47 2.61 -1.06; O 95: 3.75 0.15 0.00; O 89: 1.24 -1.06 3.40; In 52: -1.16 -0.90 -3.48; Ga 55: -1.90 3.45 -0.47; In 15: -1.57 -3.89 -2.73; In 7: 2.15 -0.10 -5.00", "about_this_form": ["In r²SCAN this form's highest filled level lies over the conduction edge or within 0.6 eV of it, so in a larger cell the band may take its electrons."], "electrons": "one more than O²⁻, OH⁻, H⁻ and H₂ need", "spin's_spread": {"r²SCAN": 0.069, "LAK": 0.061, "HSE06": 0.054}, "atom_with_the_most_spin_in_its_sphere": {"r²SCAN": "In 4", "LAK": "In 4", "HSE06": "In 4"}, "nuclei,_which_are_any_H_and_the_atoms_with_the_most_spin_or_contact_density": [{"nucleus": "¹¹⁵In of atom 4", "neighbours": "O at 2.11, 2.19, 2.20, 2.22 and 2.40 Å; nearest metal In at 3.06 Å", "from_the_defect_Å": 2.1, "in_the_perfect_film": "O at 2.11, 2.11, 2.20, 2.20, 2.22 and 2.41 Å; nearest metal In at 3.02 Å", "moved_from_there_Å": 0.07, "spin_in_s,_p_and_d": {"r²SCAN": "0.075 0.050 0.008", "LAK": "0.079 0.056 0.007", "HSE06": "0.086 0.051 0.009"}, "isotropic_coupling_MHz": {"r²SCAN": 2273, "LAK": 2230, "HSE06": 2432}, "principal_values_MHz": {"r²SCAN": [2216, 2218, 2385], "LAK": [2166, 2169, 2356], "HSE06": [2369, 2372, 2553]}}, {"nucleus": "¹¹⁵In of atom 48", "neighbours": "O at 2.02, 2.05, 2.12 and 2.18 Å; nearest metal Ga at 3.11 Å", "from_the_defect_Å": 2.12, "in_the_perfect_film": "O at 2.04, 2.05, 2.12, 2.16 and 2.21 Å; nearest metal Ga at 3.04 Å", "moved_from_there_Å": 0.08, "spin_in_s,_p_and_d": {"r²SCAN": "0.027 0.025 0.010", "LAK": "0.027 0.025 0.010", "HSE06": "0.030 0.025 0.010"}, "isotropic_coupling_MHz": {"r²SCAN": 807, "LAK": 757, "HSE06": 838}, "principal_values_MHz": {"r²SCAN": [771, 776, 873], "LAK": [717, 722, 832], "HSE06": [800, 803, 910]}}, {"nucleus": "¹⁷O of atom 86", "neighbours_(and_how_many_O_each_metal_has)": "Ga at 1.91 Å (5 O), In at 2.15 Å (5 O), In at 2.20 Å (5 O), In at 2.51 Å (6 O)", "from_the_defect_Å": 2.63, "in_the_perfect_film": "Ga at 1.87 Å (5 O), In at 2.19 Å (6 O), In at 2.22 Å (6 O), In at 2.38 Å (6 O)", "moved_from_there_Å": 0.15, "spin_in_s,_p_and_d": {"r²SCAN": "0.005 0.038 0.000", "LAK": "0.005 0.043 0.000", "HSE06": "0.006 0.038 0.000"}, "isotropic_coupling_MHz": {"r²SCAN": -47.2, "LAK": -47.7, "HSE06": -50.1}, "principal_values_MHz": {"r²SCAN": [-39.6, -39.6, -62.3], "LAK": [-39.8, -40.1, -63.3], "HSE06": [-42.2, -42.3, -65.8]}}, {"nucleus": "¹⁷O of atom 168", "neighbours_(and_how_many_O_each_metal_has)": "In at 2.02 Å (4 O), In at 2.10 Å (6 O), In at 2.12 Å (4 O)", "from_the_defect_Å": 3.11, "in_the_perfect_film": "In at 2.04 Å (5 O), In at 2.09 Å (6 O), In at 2.09 Å (4 O)", "moved_from_there_Å": 0.06, "spin_in_s,_p_and_d": {"r²SCAN": "0.005 0.036 0.000", "LAK": "0.005 0.040 0.000", "HSE06": "0.005 0.034 0.000"}, "isotropic_coupling_MHz": {"r²SCAN": -44.2, "LAK": -45.6, "HSE06": -45.8}, "principal_values_MHz": {"r²SCAN": [-37.1, -37.3, -58.2], "LAK": [-38.4, -38.7, -59.9], "HSE06": [-38.9, -39.0, -59.5]}}, {"nucleus": "¹¹⁵In of atom 15", "neighbours": "O at 2.07, 2.10, 2.13, 2.17, 2.19 and 2.37 Å; nearest metal Ga at 3.09 Å", "from_the_defect_Å": 5.01, "in_the_perfect_film": "O at 2.07, 2.09, 2.14, 2.16, 2.21 and 2.41 Å; nearest metal In at 3.09 Å", "moved_from_there_Å": 0.04, "spin_in_s,_p_and_d": {"r²SCAN": "0.004 0.003 0.001", "LAK": "0.004 0.003 0.001", "HSE06": "0.004 0.003 0.001"}, "isotropic_coupling_MHz": {"r²SCAN": 111, "LAK": 99, "HSE06": 107}, "principal_values_MHz": {"r²SCAN": [108, 108, 117], "LAK": [95, 95, 106], "HSE06": [103, 104, 113]}}, {"nucleus": "¹¹⁵In of atom 7", "neighbours": "O at 2.08, 2.12, 2.23, 2.26, 2.27 and 2.31 Å; nearest metal In at 3.21 Å", "from_the_defect_Å": 5.44, "in_the_perfect_film": "O at 2.08, 2.12, 2.23, 2.26, 2.26 and 2.34 Å; nearest metal In at 3.23 Å", "moved_from_there_Å": 0.02, "spin_in_s,_p_and_d": {"r²SCAN": "0.003 0.001 0.000", "LAK": "0.002 0.001 0.000", "HSE06": "0.003 0.001 0.000"}, "isotropic_coupling_MHz": {"r²SCAN": 91.3, "LAK": 68.8, "HSE06": 77.8}, "principal_values_MHz": {"r²SCAN": [89.8, 90.0, 94.1], "LAK": [67.3, 67.5, 71.6], "HSE06": [76.2, 76.4, 80.8]}}], "ESR_pattern's_standard_deviation_mT": {"whole": {"r²SCAN": 248.8, "LAK": 242.6, "HSE06": 264.9}, "without_the_nucleus_that_adds_most": {"r²SCAN": 86.3, "LAK": 79.9, "HSE06": 88.5}}, "run_times": ["r²SCAN single point with spin, and hyperfine couplings, in VASP (179 atoms): 2,423 s on 16 vCPUs (AMD EPYC).", "LAK single point with spin, and hyperfine couplings, in VASP (179 atoms): 3,103 s on 16 vCPUs (Intel Xeon).", "HSE06 single point with spin, and hyperfine couplings, in VASP (179 atoms): 4,522 s on 32 vCPUs (AMD EPYC)."]}